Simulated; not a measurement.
{"formula": "Cu3NbTe3Se", "space_group": "R3m", "property": "large polarons", "method": {"name": "r²SCAN+rVV10, by Fröhlich's model and Feynman's solution of it, from the band masses, the Born charges and the vibrations at Γ, with the response to a field in r²SCAN", "program": "dft", "known_error": "In our tests on six simple semiconductors and halides, the electrons' coupling lay within 20% of the value that follows from measurements in five (listed by Devreese, arXiv:cond-mat/0004497) and was half of it in CuCl (whose measured phonon we took from memory), and holes, edges of d or f bands and compounds of Pb, Bi or Po weren't tested."}, "notes": ["Spin–orbit coupling is left out. Where an edge is made of the levels of Te or Se, other than s levels, it can change that carrier's mass severalfold, and the other values change with the mass.", "Masses are in electron masses, at the polar phonons' energy from each band edge, and α is the Fröhlich coupling. The model leaves out short-range forces, which can trap a carrier whatever its α.", "Here k is in the reciprocal vectors of the cell that is given.", "The remaining notes are on the crystal's structure and ground state.", "r²SCAN+rVV10 puts Cu's and Ag's filled d levels too high, so such a compound's gap is typically 0.6 to 1.1 eV too narrow, and can close."], "caution": "Some of these results are doubtful; see the notes after them.", "structure": {"cell": {"a": 8.211, "c": 10.215}, "sites": [["Cu", "9b", 0.1641, 0.8359, 0], ["Nb", "3a", 0, 0, 0.1675], ["Te", "9b", 0.1757, 0.8243, 0.2538], ["Se", "3a", 0, 0, 0.9278]], "relaxed_in": "r²SCAN+rVV10", "starting_structure": "a calculated one from the Open Quantum Materials Database"}, "values": {"electron_frohlich_coupling": 0.109, "electron_polaron_binding_meV": 2.3, "electron_polaron_mass_m_e": 1.0, "hole_frohlich_coupling": 0.07, "hole_polaron_binding_meV": 1.4, "hole_polaron_mass_m_e": 0.4, "mean_longitudinal_polar_phonon_meV": 21}, "ground_state": {"method": "r²SCAN+rVV10", "program": "dft", "energy_above_hull_meV_per_atom": 2, "magnetic_order": "none"}, "notes_on_the_results": {"notes": ["ε∞ is 8.87 and ε₀ is 9.20, and 1/ε∞ − 1/ε₀, as a mean over directions, is 0.00407. The longitudinal polar modes that screen most lie between 14 and 37 meV.", "Electrons, at the zone-boundary point k = (0.5, 0, 0.5): the conductivity mass is 0.98, and α uses ⟨√m⟩² = 1.0. Summed over the polar modes, α is 0.11, and with a mean phonon of 21 meV the length √(ħ/2mω) is 13.3 Å. The polaron is bound by 2.3 meV, and its mass is 1.0. By direction and band, the masses run from about 0.68 to 2.2 or more, so one mass stands for them only roughly.", "Holes, at the zone-boundary point k = (0, 0, 1.5): the conductivity mass is 0.40, and α uses ⟨√m⟩² = 0.41. Summed over the polar modes, α is 0.07, and with a mean phonon of 21 meV the length √(ħ/2mω) is 21.1 Å. The polaron is bound by 1.4 meV, and its mass is 0.40.", "With so narrow a calculated gap, ε∞ and a light band's mass can be far off, and the polarons' values with them."]}, "run_times": {"this_property": ["r²SCAN+rVV10 finite-difference Γ-point phonons with their ground state (8 atoms, 108 k-points): 52 s on 16 vCPUs (AMD EPYC).", "r²SCAN DFPT permittivity and Born charges with their ground state (8 atoms, 108 k-points, further k-points of its own for the field's response): 23 s on 16 vCPUs (AMD EPYC).", "r²SCAN+rVV10 single point with band energies (8 atoms, 54 k-points, bands at 98 k-points): 13 s on 16 vCPUs (AMD EPYC).", "r²SCAN+rVV10 single point with band energies (8 atoms, 54 k-points, bands at 56 k-points): 25 s on 4 vCPUs (AMD EPYC).", "Together these used 25 vCPU-minutes."]}}